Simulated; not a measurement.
{"pair": "V–Re", "atomic_numbers": [23, 75], "series": ["Short-range repulsion between V and another atom", "Short-range repulsion between Re and another atom"], "about": "The energy of two neutral atoms as they're pushed together, over that of the separate atoms in the same method. It sets how an ion scatters and slows in plasma etching, sputtering and implantation. Each value is that of the lowest electronic state found with the nuclei at rest. A real collision can be too fast to stay in that state, and can eject electrons, and in a solid the neighbours change the last few eV.", "method": "All-electron calculations in PySCF, spin-unrestricted, with scalar relativity (spin-free X2C), Gaussian nuclei, density fitting and no spin–orbit coupling. The basis is Dyall's uncontracted all-electron triple-zeta one, to which we added even-tempered diffuse functions, and d and f functions in its gaps. It has no counterpoise correction. Of the functionals, r²SCAN is the main one, and only ωB97M-V has a term for dispersion.", "search": "At each distance r²SCAN searched the spins and the numbers of filled σ, π, δ and φ orbitals, in the like double-zeta basis, with real orbitals and the symmetry C2v. It moved one electron at a time, tried the neighbouring distances' configurations and orbitals, and tried opposite spins on the two atoms. The other methods ranked up to twelve of its configurations within 2 eV of its lowest, in that basis. Its own lowest few and each of theirs were then run in the triple-zeta basis, where each method gives its lowest. They all start from r²SCAN's orbitals, so they can miss a state that it puts higher or lacks, as where Hartree–Fock would part the two spins further, or slide into another of the same symmetry. No solution's stability was tested, so one may be a saddle point, and too high. For each free atom, up to eight within 2 eV were run in every method. A d-block atom was also run from every high-spin filling of its s and d orbitals, and of their hybrids. Under about 100 eV, Hartree–Fock then made a like search of its own for the pair, and gives the lower of its two results. MP2 and CCSD(T) weren't run on that search's states.", "correlated_methods": "CCSD(T) is unrestricted MP2 in the triple-zeta basis, plus the difference between CCSD(T) and MP2 in the double-zeta one, without its highest empty orbitals. For the pair it's the lowest over the configurations that are lowest in r²SCAN, ωB97M-V or MP2. A run with an amplitude over 0.6 has broken down, and isn't counted, for the pair or for an atom. CCSD(T) also needs the same Hartree–Fock determinant in both bases. So under 100 eV it isn't given where a jump in the difference between their MP2 correlation energies suggests otherwise, as at about 0.2% of points. MP2 and CCSD(T) correlate the outer 42 of the 98 electrons, and are given only at distances where a gap still lies between those and the rest. In MP2 tests of four heavy pairs that freeze shallow shells, that raised the repulsion by up to 4% at 20 to 110 eV, and by up to 16% at a few eV.", "formulas": "ZBL, Kr–C and Molière aren't calculations of this pair. They're the general screened Coulomb formulas that simulators of sputtering and implantation use, with the last two on Firsov's screening length, as in SDTrimSP's manual (Mutzke et al., report IPP 2019-02).", "numerical_checks": "A sample of 89 pairs was searched again, about twice as widely. Atoms with open d shells are the hardest to search, and there is one such atom in 39 of those pairs, and two in 14. Of the sample's 1845 distances, the second search was over 0.05 eV lower at 5 (at worst by 0.08 eV, for Mg–La at 2.2 Å, or 4% of its energy of 2.11 eV), and the first at 4 (at worst by 0.12 eV, for Br–Zr at 2 Å, or 7.1% of its energy of -1.67 eV). At 24 test geometries of 12 pairs, a much finer grid, exact integrals on the same density, and dropping fewer nearly dependent functions each moved r²SCAN's repulsion by at most 0.004 eV, and at most 0.7%.", "lab_check": "This sort of pair hasn't been checked against measurements, which we have only for pairs of noble gases. Pairs of noble gases missed our check against 26 curves of 14 pairs, which were fitted to the scattering of fast beams between 1954 and 1974, and mostly come from one review (Leonas, Sov. Phys. Usp. 15, 266 (1973)). At the middles of those curves, from 0.4 to 78 eV, r²SCAN's closest approach is off by a mean 5.4% (the mark was 5%, the signed mean is +3.7% and the worst 13%), CCSD(T)'s by 5.4% and the ZBL formula's by 9.7%. In its changes between pairs, of a mean 0.61 Å, r²SCAN is off by 21% (the mark was a third), with the right sign in 219 of the 222 over 0.1 Å.", "doubts": ["CCSD(T) puts the free V atom's configuration that is lowest in r²SCAN 0.3 eV over another. So the two methods' curves end in unlike atoms, and r²SCAN's last few eV are less sure, as are the formulas' errors against them.", "All the methods lack spin–orbit coupling, which is strong in Re. In rough tests of six pairs with W, Pt, Pb or Bi (smeared r²SCAN without spin, in the double-zeta basis), it raised the repulsion by 8 to 48% at 2 to 5 eV, and moved it by up to 5% near 35 eV, and by at most 0.6% over 200 eV. So the last few eV are probably too low, and the free atom's spin needn't be the real one's.", "Some of these results are doubtful; see the notes after them."], "free_atoms_in_r²SCAN": {"V": {"spin": 5, "highest_filled_level_eV": -2.8, "spin_in_other_methods": {"ωB97M-V": 3, "Hartree–Fock": 3, "CCSD(T)": 3}}, "Re": {"spin": 5, "highest_filled_level_eV": -4.91}}, "energies_eV": [{"distance_Å": 0.3, "r²SCAN": 9601.6, "LDA": 9582.0, "PBE0": 9596.6, "ωB97M-V": 9600.9, "Hartree–Fock": 9605.6, "ZBL": 10458.7, "Kr–C": 9708.2, "Molière": 10364.2}, {"distance_Å": 0.35, "r²SCAN": 6403.3, "LDA": 6386.7, "PBE0": 6399.8, "ωB97M-V": 6403.7, "Hartree–Fock": 6409.5, "MP2": 6404.2, "ZBL": 7000.4, "Kr–C": 6472.0, "Molière": 7235.1}, {"distance_Å": 0.4, "r²SCAN": 4362.4, "LDA": 4348.4, "PBE0": 4359.8, "ωB97M-V": 4362.4, "Hartree–Fock": 4368.4, "MP2": 4358.6, "CCSD(T)": 4361.3, "ZBL": 4850.0, "Kr–C": 4456.2, "Molière": 5206.9}, {"distance_Å": 0.45, "r²SCAN": 3042.7, "LDA": 3031.0, "PBE0": 3041.1, "ωB97M-V": 3043.1, "Hartree–Fock": 3049.0, "MP2": 3037.7, "CCSD(T)": 3041.0, "ZBL": 3454.2, "Kr–C": 3149.3, "Molière": 3829.3}, {"distance_Å": 0.5, "r²SCAN": 2179.4, "LDA": 2169.5, "PBE0": 2178.2, "ωB97M-V": 2180.1, "Hartree–Fock": 2185.3, "MP2": 2174.5, "CCSD(T)": 2177.8, "ZBL": 2515.8, "Kr–C": 2274.4, "Molière": 2861.3}, {"distance_Å": 0.6, "r²SCAN": 1185.6, "LDA": 1177.9, "PBE0": 1185.1, "ωB97M-V": 1186.8, "Hartree–Fock": 1192.8, "MP2": 1181.2, "CCSD(T)": 1185.0, "ZBL": 1406.4, "Kr–C": 1249.3, "Molière": 1652.3}, {"distance_Å": 0.7, "r²SCAN": 662.5, "LDA": 655.6, "PBE0": 662.2, "ωB97M-V": 663.3, "Hartree–Fock": 670.9, "MP2": 657.1, "CCSD(T)": 661.4, "ZBL": 828.6, "Kr–C": 723.6, "Molière": 984.4}, {"distance_Å": 0.8, "r²SCAN": 371.4, "LDA": 365.9, "PBE0": 371.3, "ωB97M-V": 372.1, "Hartree–Fock": 379.3, "MP2": 366.5, "CCSD(T)": 370.6, "ZBL": 507.6, "Kr–C": 435.6, "Molière": 599.3}, {"distance_Å": 0.9, "r²SCAN": 212.0, "LDA": 207.4, "PBE0": 212.1, "ωB97M-V": 212.8, "Hartree–Fock": 219.8, "MP2": 207.5, "CCSD(T)": 211.5, "ZBL": 320.6, "Kr–C": 269.8, "Molière": 370.7}, {"distance_Å": 1.0, "r²SCAN": 122.5, "LDA": 118.3, "PBE0": 122.7, "ωB97M-V": 123.3, "Hartree–Fock": 130.7, "MP2": 118.1, "CCSD(T)": 122.3, "ZBL": 207.7, "Kr–C": 170.7, "Molière": 232.2}, {"distance_Å": 1.1, "r²SCAN": 70.17, "LDA": 66.25, "PBE0": 70.47, "ωB97M-V": 71.1, "Hartree–Fock": 78.98, "MP2": 65.52, "CCSD(T)": 70.11, "ZBL": 137.6, "Kr–C": 109.7, "Molière": 147.0}, {"distance_Å": 1.2, "r²SCAN": 38.73, "LDA": 34.93, "PBE0": 39.15, "ωB97M-V": 39.8, "Hartree–Fock": 48.06, "MP2": 33.54, "CCSD(T)": 38.71, "ZBL": 92.95, "Kr–C": 71.35, "Molière": 93.78}, {"distance_Å": 1.3, "r²SCAN": 19.8, "LDA": 16.08, "PBE0": 20.37, "ωB97M-V": 21.06, "Hartree–Fock": 29.67, "MP2": 13.83, "CCSD(T)": 19.77, "ZBL": 63.92, "Kr–C": 46.86, "Molière": 60.26}, {"distance_Å": 1.4, "r²SCAN": 8.645, "LDA": 5.013, "PBE0": 9.394, "ωB97M-V": 10.14, "Hartree–Fock": 19.04, "MP2": 1.762, "CCSD(T)": 8.611, "ZBL": 44.68, "Kr–C": 31.01, "Molière": 38.95}, {"distance_Å": 1.5, "r²SCAN": 2.346, "LDA": -1.215, "PBE0": 3.264, "ωB97M-V": 4.085, "Hartree–Fock": 12.8, "MP2": -5.415, "CCSD(T)": 2.323, "ZBL": 31.7, "Kr–C": 20.65, "Molière": 25.3}, {"distance_Å": 1.6, "r²SCAN": -0.975, "LDA": -4.483, "PBE0": 0.094, "ωB97M-V": 1.004, "Hartree–Fock": 8.896, "MP2": -9.267, "CCSD(T)": -0.935, "ZBL": 22.8, "Kr–C": 13.82, "Molière": 16.51}, {"distance_Å": 1.8, "r²SCAN": -3.119, "LDA": -6.413, "PBE0": -2.064, "ωB97M-V": -1.093, "Hartree–Fock": 4.72, "MP2": -1.712, "CCSD(T)": -2.733, "ZBL": 12.22, "Kr–C": 6.268, "Molière": 7.113}], "closest_approach": {"about": "The turning point of a head-on collision with that energy in the centre-of-mass frame, by interpolating each method's energies.", "values": [{"energy_eV": 1, "distance_Å": {"r²SCAN": 1.532, "LDA": 1.457, "PBE0": 1.562, "ωB97M-V": 1.6, "MP2": 1.408, "CCSD(T)": 1.531, "ZBL": 2.728, "Kr–C": 2.277, "Molière": 2.277}, "formulas'_errors_in_%_of_r²SCAN's_distance": {"ZBL": 78.1, "Kr–C": 48.6, "Molière": 48.6}, "of_the_methods_but_Hartree–Fock": {"spread_in_%_of_r²SCAN's_distance": 12.5, "against_ZBL": "all stop the atoms closer together"}}, {"energy_eV": 3, "distance_Å": {"r²SCAN": 1.486, "LDA": 1.426, "PBE0": 1.506, "ωB97M-V": 1.528, "MP2": 1.387, "CCSD(T)": 1.485, "ZBL": 2.299, "Kr–C": 1.989, "Molière": 2.008}, "formulas'_errors_in_%_of_r²SCAN's_distance": {"ZBL": 54.7, "Kr–C": 33.9, "Molière": 35.1}, "of_the_methods_but_Hartree–Fock": {"spread_in_%_of_r²SCAN's_distance": 9.5, "against_ZBL": "all stop the atoms closer together"}}, {"energy_eV": 10, "distance_Å": {"r²SCAN": 1.384, "LDA": 1.348, "PBE0": 1.393, "ωB97M-V": 1.402, "Hartree–Fock": 1.567, "MP2": 1.327, "CCSD(T)": 1.384, "ZBL": 1.867, "Kr–C": 1.681, "Molière": 1.719}, "formulas'_errors_in_%_of_r²SCAN's_distance": {"ZBL": 34.9, "Kr–C": 21.5, "Molière": 24.2}, "of_the_methods_but_Hartree–Fock": {"spread_in_%_of_r²SCAN's_distance": 5.4, "against_ZBL": "all stop the atoms closer together"}}, {"energy_eV": 30, "distance_Å": {"r²SCAN": 1.24, "LDA": 1.222, "PBE0": 1.242, "ωB97M-V": 1.246, "Hartree–Fock": 1.298, "MP2": 1.215, "CCSD(T)": 1.24, "ZBL": 1.516, "Kr–C": 1.408, "Molière": 1.46}, "formulas'_errors_in_%_of_r²SCAN's_distance": {"ZBL": 22.3, "Kr–C": 13.6, "Molière": 17.8}, "of_the_methods_but_Hartree–Fock": {"spread_in_%_of_r²SCAN's_distance": 2.5, "against_ZBL": "all stop the atoms closer together"}}, {"energy_eV": 100, "distance_Å": {"r²SCAN": 1.037, "LDA": 1.03, "PBE0": 1.037, "ωB97M-V": 1.038, "Hartree–Fock": 1.053, "MP2": 1.029, "CCSD(T)": 1.037, "ZBL": 1.181, "Kr–C": 1.121, "Molière": 1.186}, "formulas'_errors_in_%_of_r²SCAN's_distance": {"ZBL": 13.9, "Kr–C": 8.1, "Molière": 14.4}, "of_the_methods_but_Hartree–Fock": {"spread_in_%_of_r²SCAN's_distance": 0.9, "against_ZBL": "all stop the atoms closer together"}}, {"energy_eV": 300, "distance_Å": {"r²SCAN": 0.838, "LDA": 0.835, "PBE0": 0.838, "ωB97M-V": 0.838, "Hartree–Fock": 0.842, "MP2": 0.835, "CCSD(T)": 0.837, "ZBL": 0.915, "Kr–C": 0.877, "Molière": 0.945}, "formulas'_errors_in_%_of_r²SCAN's_distance": {"ZBL": 9.2, "Kr–C": 4.7, "Molière": 12.8}, "of_the_methods_but_Hartree–Fock": {"spread_in_%_of_r²SCAN's_distance": 0.4, "against_ZBL": "all stop the atoms closer together"}}, {"energy_eV": 1000, "distance_Å": {"r²SCAN": 0.629, "LDA": 0.628, "PBE0": 0.629, "ωB97M-V": 0.629, "Hartree–Fock": 0.63, "MP2": 0.628, "CCSD(T)": 0.629, "ZBL": 0.663, "Kr–C": 0.64, "Molière": 0.697}, "formulas'_errors_in_%_of_r²SCAN's_distance": {"ZBL": 5.5, "Kr–C": 1.7, "Molière": 10.8}, "of_the_methods_but_Hartree–Fock": {"spread_in_%_of_r²SCAN's_distance": 0.2, "against_ZBL": "all stop the atoms closer together"}}, {"energy_eV": 3000, "distance_Å": {"r²SCAN": 0.452, "LDA": 0.4515, "PBE0": 0.452, "ωB97M-V": 0.4521, "Hartree–Fock": 0.4524, "MP2": 0.4518, "CCSD(T)": 0.452, "ZBL": 0.4718, "Kr–C": 0.4573, "Molière": 0.4917}, "formulas'_errors_in_%_of_r²SCAN's_distance": {"ZBL": 4.4, "Kr–C": 1.2, "Molière": 8.8}, "of_the_methods_but_Hartree–Fock": {"spread_in_%_of_r²SCAN's_distance": 0.1, "against_ZBL": "all stop the atoms closer together"}}]}, "momentum_transfer_cross_section": {"about": "The classical scattering integral of 1 − cos θ over the impact area, at that energy in the centre-of-mass frame, by our own quadrature. A calculated curve counts only where it's positive, so the pair's attraction is left out. The nuclear stopping is the energy that the moving atom loses to one at rest, integrated over the impact area, and so is that area times half its loss in a head-on collision. It's for the elements' mean masses, and leaves out electronic stopping.", "values": [{"energy_eV": 100, "area_Å²": {"r²SCAN": 3.82, "LDA": 3.77, "PBE0": 3.82, "ωB97M-V": 3.83, "MP2": 3.76, "CCSD(T)": 3.82, "ZBL": 5.09, "Kr–C": 4.54, "Molière": 5.01}, "formulas'_errors_in_%_of_r²SCAN's_area": {"ZBL": 33.0, "Kr–C": 18.7, "Molière": 30.9}, "nuclear_stopping": {"V on Re": {"energy_in_the_laboratory_eV": 127, "eV_Å²": {"r²SCAN": 164.0, "ZBL": 219.0}}, "Re on V": {"energy_in_the_laboratory_eV": 466, "eV_Å²": {"r²SCAN": 601.0, "ZBL": 799.0}}}}, {"energy_eV": 300, "area_Å²": {"r²SCAN": 2.57, "LDA": 2.55, "PBE0": 2.57, "ωB97M-V": 2.57, "MP2": 2.56, "CCSD(T)": 2.57, "ZBL": 3.12, "Kr–C": 2.86, "Molière": 3.28}, "formulas'_errors_in_%_of_r²SCAN's_area": {"ZBL": 21.5, "Kr–C": 11.4, "Molière": 27.4}, "nuclear_stopping": {"V on Re": {"energy_in_the_laboratory_eV": 382, "eV_Å²": {"r²SCAN": 331.0, "ZBL": 403.0}}, "Re on V": {"energy_in_the_laboratory_eV": 1397, "eV_Å²": {"r²SCAN": 1210.0, "ZBL": 1470.0}}}}, {"energy_eV": 1000, "area_Å²": {"r²SCAN": 1.51, "LDA": 1.5, "PBE0": 1.51, "ωB97M-V": 1.51, "MP2": 1.5, "CCSD(T)": 1.51, "ZBL": 1.7, "Kr–C": 1.58, "Molière": 1.87}, "formulas'_errors_in_%_of_r²SCAN's_area": {"ZBL": 13.0, "Kr–C": 4.8, "Molière": 23.9}, "nuclear_stopping": {"V on Re": {"energy_in_the_laboratory_eV": 1274, "eV_Å²": {"r²SCAN": 648.0, "ZBL": 731.0}}, "Re on V": {"energy_in_the_laboratory_eV": 4655, "eV_Å²": {"r²SCAN": 2370.0, "ZBL": 2670.0}}}}, {"energy_eV": 3000, "area_Å²": {"r²SCAN": 0.821, "LDA": 0.819, "PBE0": 0.82, "ωB97M-V": 0.821, "MP2": 0.82, "CCSD(T)": 0.82, "ZBL": 0.898, "Kr–C": 0.84, "Molière": 0.99}, "formulas'_errors_in_%_of_r²SCAN's_area": {"ZBL": 9.4, "Kr–C": 2.4, "Molière": 20.6}, "nuclear_stopping": {"V on Re": {"energy_in_the_laboratory_eV": 3821, "eV_Å²": {"r²SCAN": 1060.0, "ZBL": 1160.0}}, "Re on V": {"energy_in_the_laboratory_eV": 13966, "eV_Å²": {"r²SCAN": 3870.0, "ZBL": 4230.0}}}}]}, "electronic_states": {"about": "In r²SCAN. The screening is the energy as a share of the bare nuclei's repulsion. The spin is the excess of electrons with one spin over those with the other, or 2S. Where S² is well over S(S + 1), the determinant mixes several spin states, and its spin needn't be the true ground state's. Other methods' spins are given where their lowest configuration's differs. A dipole is positive if the second atom's end is. The next configuration's energy is over the lowest's, and is given only where one that was run lies within 1 eV. It has to differ in its numbers of σ, π, δ or φ electrons, or of doubly filled orbitals.", "values": [{"distance_Å": 0.3, "screening": 0.116, "electrons": "36 σ, 42 π, 16 δ, 4 φ", "spin": 2, "S²": 2.01, "highest_filled_level_eV": -5.3, "dipole_D": 1.22, "next_configuration_eV": 0.16, "starts_tried": 22}, {"distance_Å": 0.35, "screening": 0.0902, "electrons": "35 σ, 42 π, 17 δ, 4 φ", "spin": 4, "S²": 6.01, "highest_filled_level_eV": -5.21, "dipole_D": 0.74, "next_configuration_eV": 0.47, "starts_tried": 23}, {"distance_Å": 0.4, "screening": 0.0702, "electrons": "36 σ, 40 π, 18 δ, 4 φ", "spin": 2, "S²": 2.01, "highest_filled_level_eV": -5.45, "dipole_D": 0.0, "next_configuration_eV": 0.82, "starts_tried": 23}, {"distance_Å": 0.45, "screening": 0.0551, "electrons": "36 σ, 40 π, 18 δ, 4 φ", "spin": 2, "S²": 2.01, "highest_filled_level_eV": -2.71, "dipole_D": -3.1, "next_configuration_eV": 0.36, "starts_tried": 20}, {"distance_Å": 0.5, "screening": 0.0439, "electrons": "36 σ, 42 π, 16 δ, 4 φ", "spin": 2, "S²": 2.01, "highest_filled_level_eV": -3.03, "dipole_D": -1.0, "next_configuration_eV": 0.03, "starts_tried": 20}, {"distance_Å": 0.6, "screening": 0.0286, "electrons": "36 σ, 42 π, 16 δ, 4 φ", "spin": 2, "S²": 2.01, "highest_filled_level_eV": -2.92, "dipole_D": -0.03, "next_configuration_eV": 0.51, "starts_tried": 17}, {"distance_Å": 0.7, "screening": 0.0187, "electrons": "38 σ, 40 π, 16 δ, 4 φ", "spin": 0, "S²": 0.0, "highest_filled_level_eV": -3.17, "dipole_D": -2.08, "next_configuration_eV": 0.29, "starts_tried": 9}, {"distance_Å": 0.8, "screening": 0.012, "electrons": "38 σ, 40 π, 16 δ, 4 φ", "spin": 0, "S²": 0.0, "highest_filled_level_eV": -3.67, "dipole_D": -2.49, "starts_tried": 9}, {"distance_Å": 0.9, "screening": 0.00768, "electrons": "38 σ, 40 π, 16 δ, 4 φ", "spin": 0, "S²": 0.0, "highest_filled_level_eV": -3.75, "dipole_D": -2.61, "starts_tried": 8}, {"distance_Å": 1.0, "screening": 0.00493, "electrons": "38 σ, 40 π, 16 δ, 4 φ", "spin": 0, "S²": 0.0, "highest_filled_level_eV": -3.71, "dipole_D": -2.84, "starts_tried": 8}, {"distance_Å": 1.1, "screening": 0.00311, "electrons": "38 σ, 40 π, 16 δ, 4 φ", "spin": 0, "S²": 0.0, "highest_filled_level_eV": -3.68, "dipole_D": -2.99, "starts_tried": 8}, {"distance_Å": 1.2, "screening": 0.00187, "electrons": "38 σ, 40 π, 16 δ, 4 φ", "spin": 0, "S²": 0.0, "highest_filled_level_eV": -3.71, "dipole_D": -3.02, "starts_tried": 12}, {"distance_Å": 1.3, "screening": 0.00104, "electrons": "38 σ, 40 π, 16 δ, 4 φ", "spin": 0, "S²": 0.0, "highest_filled_level_eV": -3.82, "dipole_D": -2.96, "next_configuration_eV": 0.99, "starts_tried": 20}, {"distance_Å": 1.4, "screening": 0.000487, "electrons": "38 σ, 40 π, 16 δ, 4 φ", "spin": 0, "S²": 0.0, "highest_filled_level_eV": -3.99, "dipole_D": -2.85, "starts_tried": 20}, {"distance_Å": 1.5, "screening": 0.000142, "electrons": "38 σ, 40 π, 16 δ, 4 φ", "spin": 0, "S²": 0.0, "highest_filled_level_eV": -4.23, "dipole_D": -2.76, "starts_tried": 26}, {"distance_Å": 1.6, "screening": -6.28e-05, "electrons": "38 σ, 40 π, 16 δ, 4 φ", "spin": 0, "S²": 0.0, "highest_filled_level_eV": -4.5, "dipole_D": -2.71, "starts_tried": 24}, {"distance_Å": 1.8, "screening": -0.000226, "electrons": "38 σ, 40 π, 16 δ, 4 φ", "spin": 0, "S²": 0.98, "highest_filled_level_eV": -4.06, "dipole_D": -2.49, "starts_tried": 29}]}, "convergence_with_the_basis": [{"distance_Å": 0.45, "r²SCAN_eV": {"double_zeta": 3077.0, "triple_zeta": 3042.7, "quadruple_zeta": 3039.5}, "triple_over_quadruple_in_%": 0.1}, {"distance_Å": 0.8, "r²SCAN_eV": {"double_zeta": 381.0, "triple_zeta": 371.4, "quadruple_zeta": 370.0}, "triple_over_quadruple_in_%": 0.4}, {"distance_Å": 1.2, "r²SCAN_eV": {"double_zeta": 39.62, "triple_zeta": 38.73, "quadruple_zeta": 38.44}, "triple_over_quadruple_in_%": 0.8}, {"distance_Å": 1.5, "r²SCAN_eV": {"double_zeta": 2.542, "triple_zeta": 2.346, "quadruple_zeta": 2.283}, "triple_over_quadruple_in_%": 2.8}], "against_VASP": {"about": "How close VASP's PAW files can come. These are other runs than those above: r²SCAN without spin and with Fermi smearing of 0.3 eV, for the pair and its atoms, so that both codes treat spin and occupations alike. The values are free energies. VASP had its PBE-made files, a cubic box of 11 Å and the stated cutoff. Its error is against PySCF with all electrons, and includes those of its frozen cores, its overlapping spheres, its cutoff and its box, and that of PySCF's basis. The box's reached 3.5% in tests with Cs, at 3 eV. VASP's error is given as a percentage only where the all-electron repulsion is over 3 eV. A null is a run that didn't converge or finish, as VASP's may not where its spheres overlap far.", "values": [{"distance_Å": 1.0, "all_electrons_eV": 117.1, "VASP_eV": {"V and Re at 400 eV": 38.45, "V_pv and Re_pv at 400 eV": 171.4, "V_sv_GW and Re_sv_GW at 900 eV": 136.4}, "error_in_%": {"V and Re at 400 eV": -67.2, "V_pv and Re_pv at 400 eV": 46.3, "V_sv_GW and Re_sv_GW at 900 eV": 16.4}}, {"distance_Å": 1.1, "all_electrons_eV": 64.78, "VASP_eV": {"V and Re at 400 eV": 19.49, "V_pv and Re_pv at 400 eV": 99.81, "V_sv_GW and Re_sv_GW at 900 eV": 75.34}, "error_in_%": {"V and Re at 400 eV": -69.9, "V_pv and Re_pv at 400 eV": 54.1, "V_sv_GW and Re_sv_GW at 900 eV": 16.3}}, {"distance_Å": 1.2, "all_electrons_eV": 33.34, "VASP_eV": {"V and Re at 400 eV": 7.129, "V_pv and Re_pv at 400 eV": 54.61, "V_sv_GW and Re_sv_GW at 900 eV": 38.17}, "error_in_%": {"V and Re at 400 eV": -78.6, "V_pv and Re_pv at 400 eV": 63.8, "V_sv_GW and Re_sv_GW at 900 eV": 14.5}}, {"distance_Å": 1.3, "all_electrons_eV": 14.41, "VASP_eV": {"V and Re at 400 eV": -0.705, "V_pv and Re_pv at 400 eV": 26.73, "V_sv_GW and Re_sv_GW at 900 eV": 16.3}, "error_in_%": {"V and Re at 400 eV": -104.9, "V_pv and Re_pv at 400 eV": 85.5, "V_sv_GW and Re_sv_GW at 900 eV": 13.1}}, {"distance_Å": 1.4, "all_electrons_eV": 3.277, "VASP_eV": {"V and Re at 400 eV": -5.384, "V_pv and Re_pv at 400 eV": 10.06, "V_sv_GW and Re_sv_GW at 900 eV": 3.942}, "error_in_%": {"V and Re at 400 eV": -264.3, "V_pv and Re_pv at 400 eV": 207.2, "V_sv_GW and Re_sv_GW at 900 eV": 20.3}}, {"distance_Å": 1.5, "all_electrons_eV": -3.006, "VASP_eV": {"V and Re at 400 eV": -7.917, "V_pv and Re_pv at 400 eV": 0.612, "V_sv_GW and Re_sv_GW at 900 eV": -2.749}}, {"distance_Å": 1.6, "all_electrons_eV": -6.32, "VASP_eV": {"V and Re at 400 eV": -9.071, "V_pv and Re_pv at 400 eV": -4.4, "V_sv_GW and Re_sv_GW at 900 eV": -6.195}}, {"distance_Å": 1.8, "all_electrons_eV": -8.373, "VASP_eV": {"V and Re at 400 eV": -9.253, "V_pv and Re_pv at 400 eV": -7.805, "V_sv_GW and Re_sv_GW at 900 eV": -8.335}}, {"distance_Å": 2.0, "all_electrons_eV": -7.869, "VASP_eV": {"V and Re at 400 eV": -8.2, "V_pv and Re_pv at 400 eV": -7.695, "V_sv_GW and Re_sv_GW at 900 eV": -7.856}}, {"distance_Å": 2.2, "all_electrons_eV": -6.619, "VASP_eV": {"V and Re at 400 eV": -6.753, "V_pv and Re_pv at 400 eV": -6.559, "V_sv_GW and Re_sv_GW at 900 eV": -6.608}}]}, "notes_on_the_results": {"doubts": ["CCSD(T) gave no result at 0.35 Å, as it or its Hartree–Fock run didn't converge, or its frozen orbitals had no gap above them in the smaller basis.", "At 1.8 Å a coupled-cluster amplitude is over 0.25, so one determinant describes the pair poorly, and MP2 and CCSD(T) are less sure there.", "At 1.2, 1.3, 1.4, 1.5, 1.6 Å MP2 is over 1.5 eV and over 10% from CCSD(T), so its second order isn't enough there."]}, "run_times": ["a free atom's levels in PySCF, in r²SCAN and then Hartree–Fock, to choose its frozen core, 2 runs (1 atoms): 5 to 19 s each on 16 vCPUs (AMD EPYC).", "all-electron runs of a free atom in PySCF: a search of its configurations in r²SCAN, and then LDA, PBE0, ωB97M-V, Hartree–Fock, MP2 and CCSD(T), 2 runs (1 atoms): 132 to 179 s each on 16 vCPUs (AMD EPYC).", "all-electron runs of the pair at each distance in PySCF: a search of its configurations in r²SCAN, and then LDA, PBE0, ωB97M-V, Hartree–Fock, MP2 and CCSD(T) (2 atoms): 19,966 s on 32 vCPUs (AMD EPYC).", "a search of the pair's configurations, in all-electron Hartree–Fock in PySCF (2 atoms): 6,977 s on 16 vCPUs (AMD EPYC).", "all-electron runs of a free atom in PySCF, from each high-spin filling of its s and d orbitals: r²SCAN, LDA, PBE0, ωB97M-V, Hartree–Fock, MP2 and CCSD(T), 2 runs (1 atoms): 87 to 314 s each on 16 vCPUs (Intel Xeon).", "all-electron r²SCAN single points without spin in PySCF, of the pair and its atoms (2 atoms): 422 s on 16 vCPUs (AMD EPYC)."]}